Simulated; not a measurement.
{"formula": "TmMoO4F", "space_group": "P2_1/c", "property": "electronic permittivity and Born charges", "method": {"name": "HSE06 perturbation theory, with the ions held, on the structure from r²SCAN", "program": "our DFT code", "known_error": "In our tests of HSE06 on 19 crystals without moments, the electronic permittivity was typically 2% from the measured one, and at worst 35% too low, but no tested crystal had 4f in the core."}, "notes": ["The indices and the reflectance, at normal incidence, hold well below the gap and above the vibrations, and the polarisability is by Clausius and Mossotti's relation. A single permittivity is a mean over directions, and the single index and the reflectance follow from the mean electronic permittivity. The principal indices are listed lowest first, and the birefringence is their spread.", "Tensors have x along a and y in the plane of a and b, and a Born tensor is that of the atom at its site's listed position, with a row for each direction of the field. An element's sites are numbered in the structure's order.", "The structure's stability wasn't tested in HSE06.", "The remaining notes are on the crystal's structure and ground state.", "Tm is calculated as trivalent, with its 4f electrons held in the core, so their moment and levels are left out. Its PAW file is pslibrary's, regenerated with an added f projector that was set by agreement with VASP.", "Tm's empty 4f level may really lie below the conduction band, and narrow the gap.", "The gap in r²SCAN is usually too narrow, unless a real 4f level lies inside it."], "values": {"electronic_permittivity": 3.38, "refractive_index": 1.84, "principal_refractive_indices": [1.818, 1.829, 1.866], "birefringence": 0.048, "reflectance_below_the_gap": 0.087, "electronic_polarisability_Å3_per_formula_unit": 9.92, "electronic_permittivity_tensor": [[3.31, 0, 0], [0, 3.48, 0], [0, 0, 3.34]], "born_charges_e": [{"site": "Tm", "mean": 4.39, "tensor": [[4.38, 0, -0.11], [0.49, 4.45, 0.06], [0.04, -0.03, 4.35]]}, {"site": "Mo", "mean": 4.51, "tensor": [[4.27, -0.05, 0.08], [-0.2, 4.79, 0], [-0.07, -0.18, 4.46]]}, {"site": "O1", "mean": -2.07, "tensor": [[-2.68, -1.14, 0.6], [-1.19, -1.91, 0.1], [0.64, 0.37, -1.61]]}, {"site": "O2", "mean": -1.62, "tensor": [[-1.85, -0.24, -1.33], [-0.13, -0.85, -0.04], [-1.28, -0.24, -2.14]]}, {"site": "O3", "mean": -1.87, "tensor": [[-0.93, -0.89, -0.06], [-0.85, -3.64, -0.6], [-0.13, -0.79, -1.03]]}, {"site": "O4", "mean": -2.02, "tensor": [[-1.85, 0.97, 0.71], [0.93, -1.77, -0.78], [0.6, -0.89, -2.43]]}, {"site": "F", "mean": -1.33, "tensor": [[-1.34, 0.18, 0.12], [0.24, -1.07, -0.04], [0.19, 0, -1.59]]}]}, "structure": {"cell": {"a": 5.141, "b": 12.136, "c": 6.556, "beta": 113.25}, "sites": [["Tm", "4e", 0.1389, 0.0503, 0.3009], ["Mo", "4e", 0.4223, 0.1439, 0.8713], ["O", "4e", 0.1897, 0.0648, 0.9628], ["O", "4e", 0.2588, 0.6537, 0.4025], ["O", "4e", 0.3082, 0.2211, 0.2949], ["O", "4e", 0.4985, 0.0689, 0.6623], ["F", "4e", 0.042, 0.5983, 0.9625]], "relaxed_in": "r²SCAN", "starting_structure": "a calculated one from the Materials Project"}, "ground_state": {"method": "r²SCAN", "program": "our DFT code", "energy_above_hull_meV_per_atom": 0, "magnetic_order_without_4f_moments": "none"}, "run_times": {"this_property": ["Our DFT code, HSE06 single point (28 atoms, 8 k-points): 71 s on 16 vCPUs (Intel Xeon).", "Our DFT code, HSE06 DFPT permittivity and Born charges with their ground state (28 atoms, 8 k-points): 7.2 min on 16 vCPUs (Intel Xeon).", "Together these used 2.2 vCPU-hours."]}}